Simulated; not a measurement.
{"formula": "Na4ZrMo4O16", "space_group": "I4_1/a", "property": "elastic stiffness", "method": {"name": "r²SCAN, from the stresses under strains of about 1% with the atoms relaxed, at 0 K", "program": "dft", "known_error": "In our tests of r²SCAN on semiconductors and insulators without moments, the bulk modulus was typically 6% from the measured one (167 crystals), and the shear modulus 4%, mostly too high (57)."}, "notes": ["The constants are the independent ones, in Voigt's notation, with x along a and y in the plane of a and b.", "The first three moduli are a polycrystal's, as Hill's means of Reuss's and Voigt's bounds, and they give the sound speeds and the Debye temperature. The hydrostatic bulk modulus is a single crystal's, in the limit of zero pressure. The minimum conductivity is Cahill's estimate of what vibrations alone would carry in the same solid fully disordered, at high temperature, and isn't the crystal's.", "An elastically stable crystal can still have unstable vibrations.", "The remaining notes are on the crystal's structure and ground state.", "In a wide-gap oxide of Ti, V, Nb, Ta, Mo or W, the gap in r²SCAN is typically 0 to 15% below the measured edge of absorption, by our tests."], "structure": {"origin_choice": 2, "cell": {"a": 11.076, "c": 11.565}, "sites": [["Na", "16f", 0.1132, 0.0256, 0.347], ["Zr", "4a", 0, 0.25, 0.125], ["Mo", "16f", 0.0861, 0.0698, 0.876], ["O", "16f", 0.0442, 0.3997, 0.799], ["O", "16f", 0.0575, 0.3617, 0.2743], ["O", "16f", 0.0793, 0.4198, 0.0576], ["O", "16f", 0.1751, 0.4569, 0.4699]], "relaxed_in": "r²SCAN", "starting_structure": "a measured one from the Crystallography Open Database"}, "values": {"bulk_modulus_GPa": 54.2, "shear_modulus_GPa": 21.5, "young_modulus_GPa": 56.9, "poisson_ratio": 0.33, "elastically_stable": true, "elastic_constants_GPa": {"C11": 87.0, "C12": 35.0, "C13": 42.1, "C33": 75.7, "C44": 22.5, "C66": 21.8, "C16": -7.2}, "density_g_per_cm3": 3.85, "hydrostatic_bulk_modulus_GPa": 54.2, "bulk_modulus_bounds_GPa": [54.2, 54.2], "shear_modulus_bounds_GPa": [20.9, 22.1], "universal_anisotropy_index": 0.28, "bulk_over_shear_modulus": 2.53, "young_moduli_along_x_y_z_GPa": [58.0, 58.0, 46.6], "linear_compressibilities_along_x_y_z_per_TPa": [5.9, 5.9, 6.64], "longitudinal_sound_speed_km_per_s": 4.64, "transverse_sound_speed_km_per_s": 2.36, "mean_sound_speed_km_per_s": 2.65, "debye_temperature_K": 325, "minimum_lattice_thermal_conductivity_W_per_m_K": 0.89}, "ground_state": {"method": "r²SCAN", "program": "dft", "energy_above_hull_meV_per_atom": 0, "magnetic_order": "none"}, "run_times": {"this_property": ["r²SCAN relaxation in a fixed cell for the elastic constants, 5 runs (50 atoms, 3×3×3 k-mesh): from 10 s (3 steps) to 2.4 min (6 steps) on 16 vCPUs, summing to 4.3 min."]}}